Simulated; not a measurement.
{"material": "amorphous Sb₅₀Ge₁₇Se₃₃", "family": "infrared chalcogenide glasses", "design": {"base": "Sb", "second": "Ge", "second_percent": 17, "third": "Se", "third_percent": 33, "fourth": null, "fourth_percent": 0}, "nominal_atomic_percent": {"Ge": 17.0, "Sb": 50.0, "Se": 33.0}, "method": "One cell of this glass, which learned potentials quenched from the melt and DFT then relaxed. One cell's values scatter about the glass's. The melts were cooled under a load, which was chosen to bring six trial glasses near their measured densities. So fast a quench leaves more disorder than a real glass has, and the composition may really crystallise or unmix. VASP then calculated the cells in r²SCAN+rVV10 at one k-point, without spin. A learned potential proposes how the ions follow a strain or a field, and directions in which it slides are pinned. That can leave one cell's modulus a fifth too high. The moduli are Voigt's averages, an upper bound. Neighbours are counted within 0.4 Å of the sum of their covalent radii but not across four-membered rings, and their means are over the atoms. The mean bond length averages each kind of bond's median. The formation energy is from the elements' crystals and molecules, with no correction. The electrons' responses are plain r²SCAN's. The spectrum is of independent electrons on a finer mesh, with the empty bands raised by HSE06's shift. Tauc's line is fitted where α is 100,000 to 400,000 per cm. The index is at 1550 nm, from that spectrum alone. The index leaves out the defects' absorption, below the Tauc gap or under 0.25 eV in r²SCAN. A nearly gapless cell's index can be a fifth from the others'.", "check_against_measurements": {"summary": "Against measurements on chalcogenide films and glasses, this method's mean error, and its root-mean-square error in a change, were: density 3% low and 4% (32 cases, and 1 with no value); Young's modulus 14% low and 20% (32 cases); index 7% high and 11% (18 cases); dielectric constant κ 4% high and 24% (8 cases, and 2 with no value); Tauc gap 22% low and 29% (27 cases). Over amorphous materials of all sorts, they were 1% high and 2% for 50 bond lengths, and 1% high and 13% for 53 coordination numbers. Between like materials the Tauc gap did no better than predicting no change. There were too few cases to judge dielectric constant κ. No formation energy or thermal conductivity was compared.", "properties": {"density": {"bar": "met", "least_change_taken_as_resolved": "10%"}, "Young's modulus": {"bar": "missed, with an error in a change of 20%, against a bar of 13% and 44% for predicting no change", "least_change_taken_as_resolved": "22%"}, "refractive index": {"bar": "missed, with an error in a change of 11%, against a bar of 3.5% and 22% for predicting no change", "least_change_taken_as_resolved": "13%"}, "mean bond length": {"bar": "missed, with an error in a change of 2.7% among films, against a bar of 2% and 22% for predicting no change", "least_change_taken_as_resolved": "4%"}, "mean coordination number": {"bar": "missed, with an error in a change of 13% (15% among films), against a bar of 10% and 69% for predicting no change", "least_change_taken_as_resolved": "17%"}}, "failed": {"Tauc gap, between like materials": "an error in a change of 29%, against a bar of 9% and 24% for predicting no change"}}, "atoms_in_the_cell": {"Ge": 17, "Sb": 50, "Se": 33}, "density_g_per_cm3": 5.43, "youngs_modulus_gpa": 29.467, "mean_coordination": 2.9, "mean_bond_length_angstrom": 2.684, "formation_energy_ev_per_atom": -0.031, "bulk_modulus_gpa": 20.244, "shear_modulus_gpa": 11.717, "failures": [], "structure_from_the_learned_potential": {"cubic_cell_side_angstrom": 14.316, "positions_angstrom": {"Ge": [[5.165, 11.633, 7.451], [6.543, 3.683, 13.644], [0.182, 11.219, 12.732], [7.394, 8.99, 7.41], [8.724, 2.888, 6.794], [9.838, 6.386, 7.606], [9.822, 7.686, 5.411], [9.127, 1.832, 1.776], [9.352, 6.653, 14.247], [8.836, 4.12, 2.731], [2.814, 8.471, 12.472], [11.558, 5.561, 0.44], [0.568, 5.343, 8.042], [13.034, 0.686, 2.233], [13.248, 7.748, 12.176], [8.652, 10.215, 13.279], [5.001, 8.822, 10.215]], "Sb": [[1.576, 9.696, 0.173], [11.236, 1.164, 0.315], [7.51, 14.196, 12.601], [0.062, 2.913, 2.729], [4.051, 6.983, 8.547], [0.523, 13.558, 0.987], [13.632, 2.342, 5.781], [13.288, 9.856, 6.441], [5.301, 7.355, 12.492], [1.157, 13.166, 4.936], [3.031, 9.413, 3.955], [5.577, 4.197, 7.708], [1.133, 8.125, 5.716], [13.447, 7.452, 0.55], [12.658, 13.635, 4.509], [9.122, 1.722, 10.923], [12.988, 5.106, 6.22], [0.949, 0.875, 12.811], [12.904, 1.878, 8.593], [1.115, 0.518, 8.677], [12.153, 3.53, 13.157], [8.648, 12.098, 2.06], [8.78, 6.687, 11.66], [9.707, 12.655, 13.69], [6.324, 3.528, 10.871], [2.748, 3.759, 7.85], [2.25, 2.549, 10.435], [1.663, 5.861, 0.496], [4.78, 13.519, 4.629], [2.066, 1.663, 6.119], [11.547, 5.996, 10.876], [10.826, 12.643, 10.132], [12.457, 10.756, 3.843], [1.001, 11.733, 7.412], [5.45, 5.1, 4.965], [5.425, 10.335, 1.385], [5.807, 8.026, 5.323], [3.391, 4.413, 2.486], [3.791, 0.963, 13.546], [14.191, 6.325, 3.969], [6.767, 10.661, 9.409], [10.064, 13.433, 6.461], [0.806, 11.107, 2.906], [11.415, 4.676, 2.898], [1.295, 7.771, 8.868], [6.485, 1.464, 7.274], [4.728, 1.116, 10.769], [7.175, 5.62, 1.216], [11.592, 7.584, 3.423], [3.998, 5.276, 10.979]], "Se": [[6.27, 10.358, 13.228], [12.909, 12.212, 14.217], [9.401, 3.624, 12.671], [8.727, 13.53, 8.809], [10.469, 1.623, 5.829], [8.36, 4.569, 5.078], [13.146, 9.94, 11.208], [9.617, 8.909, 0.715], [9.237, 14.26, 3.277], [11.576, 7.543, 8.802], [12.246, 13.113, 7.901], [2.501, 1.933, 2.693], [3.296, 7.808, 1.884], [4.054, 3.538, 13.932], [1.177, 6.84, 11.515], [7.076, 1.466, 0.413], [4.108, 13.764, 7.282], [9.158, 9.264, 11.179], [1.152, 12.944, 11.369], [6.503, 11.739, 5.438], [7.717, 6.928, 8.584], [3.114, 10.16, 10.819], [2.733, 5.24, 4.94], [9.543, 9.748, 6.616], [3.238, 10.248, 6.954], [13.881, 4.125, 9.834], [6.047, 1.482, 4.71], [3.365, 11.57, 0.453], [11.521, 0.522, 11.303], [9.977, 4.138, 8.467], [0.354, 3.465, 0.068], [7.951, 7.866, 3.858], [6.143, 12.829, 1.821]]}}, "structure_relaxed_by_dft": {"cubic_cell_side_angstrom": 14.48, "positions_angstrom": {"Ge": [[5.067, 11.674, 7.425], [6.526, 3.662, 13.947], [0.213, 11.356, 12.955], [7.439, 9.066, 7.513], [8.944, 2.909, 6.74], [9.92, 6.502, 7.731], [9.951, 7.825, 5.563], [9.08, 1.872, 1.751], [9.486, 6.676, 14.464], [8.911, 4.146, 2.781], [2.786, 8.552, 12.633], [11.679, 5.538, 0.449], [0.673, 5.331, 8.189], [13.207, 0.803, 2.11], [13.372, 7.897, 12.357], [8.798, 10.273, 13.643], [5.014, 8.967, 10.387]], "Sb": [[1.561, 9.719, 0.231], [11.259, 1.181, 0.319], [8.038, 13.681, 12.073], [0.029, 3.052, 2.736], [4.06, 7.121, 8.718], [0.667, 13.946, 0.887], [13.94, 2.359, 5.843], [13.344, 10.02, 6.385], [5.302, 7.464, 12.653], [1.261, 13.313, 4.922], [2.901, 9.556, 4.025], [5.72, 4.312, 7.835], [1.054, 8.278, 5.831], [13.556, 7.494, 0.573], [12.936, 13.818, 4.36], [9.269, 1.648, 10.955], [13.229, 5.063, 6.383], [0.93, 0.875, 12.812], [13.178, 1.667, 8.617], [1.34, 0.437, 8.779], [12.205, 3.496, 13.275], [8.537, 12.349, 2.167], [8.92, 6.858, 11.866], [9.847, 12.706, 14.086], [6.401, 3.717, 11.151], [2.909, 3.788, 7.93], [2.421, 2.549, 10.476], [1.635, 5.887, 0.534], [4.844, 13.782, 4.688], [2.207, 1.659, 6.221], [11.684, 6.135, 11.061], [10.392, 12.804, 10.448], [12.654, 10.906, 3.738], [0.723, 11.981, 7.427], [5.579, 5.21, 5.073], [5.365, 10.509, 1.546], [5.931, 8.175, 5.367], [3.378, 4.495, 2.54], [3.82, 0.919, 13.585], [14.286, 6.423, 4.104], [6.701, 10.811, 9.393], [10.487, 13.579, 6.433], [0.851, 11.287, 2.884], [11.49, 4.71, 2.938], [1.273, 7.838, 9.01], [6.666, 1.57, 7.34], [4.95, 1.197, 10.885], [7.272, 5.661, 1.242], [11.704, 7.579, 3.507], [3.998, 5.382, 11.117]], "Se": [[6.387, 10.318, 13.619], [13.19, 12.513, 14.413], [9.517, 3.566, 12.697], [8.849, 13.689, 8.525], [10.74, 1.668, 5.817], [8.549, 4.695, 5.142], [13.253, 10.112, 11.455], [9.85, 8.905, 0.818], [9.247, 0.037, 3.321], [11.71, 7.623, 8.927], [12.545, 13.34, 7.982], [2.432, 2.032, 2.706], [3.327, 7.908, 1.997], [4.073, 3.455, 14.167], [1.119, 6.92, 11.663], [7.056, 1.521, 0.495], [4.294, 13.923, 7.351], [9.219, 9.428, 11.463], [1.203, 13.045, 11.518], [6.372, 11.744, 5.364], [7.814, 7.051, 8.754], [3.147, 10.305, 11.052], [2.871, 5.283, 5.029], [9.579, 9.872, 6.777], [3.069, 10.385, 7.2], [14.136, 4.053, 9.895], [6.147, 1.6, 4.798], [3.37, 11.593, 0.317], [11.635, 0.516, 11.259], [10.083, 4.22, 8.466], [0.281, 3.571, 0.08], [8.117, 7.997, 3.982], [6.061, 13.066, 1.802]]}}, "run_times": ["melt and quench on a learned NEP in LAMMPS, and an anneal on PET-MAD-S 1.6, 6 runs (100 atoms): 743 to 1,254 s each on 4 vCPUs (AMD EPYC, Intel Xeon).", "r²SCAN+rVV10 relaxation in VASP, 6 runs (100 atoms): 635 to 1,038 s each on 16 vCPUs (AMD EPYC, Intel Xeon).", "r²SCAN response to a field in VASP, 2 runs (100 atoms): 3,719 to 5,805 s each on 16 vCPUs (AMD EPYC, Intel Xeon).", "a step, with no result: 326 s on 16 vCPUs (AMD EPYC).", "r²SCAN+rVV10 elastic constants in VASP, 6 runs (100 atoms): 651 to 1,235 s each on 16 vCPUs (AMD EPYC, Intel Xeon).", "HSE06 levels in VASP, 4 runs (100 atoms): 144 to 218 s each on 16 vCPUs (AMD EPYC, Intel Xeon).", "r²SCAN optical spectrum in VASP, 4 runs (100 atoms): 377 to 617 s each on 16 vCPUs (AMD EPYC, Intel Xeon).", "r²SCAN response to a field in VASP, with no result, 2 runs: 71 to 114 s each on 16 vCPUs (AMD EPYC)."]}